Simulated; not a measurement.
{"formula": "CsTmSiS4", "space_group": "P2_12_12_1", "property": "surface energy and band edges", "of": {"face": "(0 1 1)", "termination": "S (out of 3 S), with half a plane of Tm at 0.96 Å, S at 1.24 Å, Si at 1.58 Å, 2 S (out of 3 S) at 1.97 Å and Cs at 2.24 Å beneath it as cut"}, "method": {"name": "r²SCAN+rVV10 on a slab, with HSE06 for the band edges that are marked so", "program": "our DFT code", "known_error": "In our tests on ten faces, ionisation energies were on average 0.4 eV off in HSE06 and 0.8 in r²SCAN, and up to 1.1 and 1.7 too low (MgO), and seven faces' affinities 0.3 and 0.4 eV off on average, and up to 0.9 and 1.2; the surface energy is untested."}, "notes": ["The band edges are the crystal's own, and leave out the face's states in the gap.", "The cut isn't flat, but goes round some atoms.", "The cut breaks 8.5 Cs–S (3.40 to 3.71 Å) and 5.1 Tm–S (2.79 to 2.92 Å) bonds per nm², for the two new faces together.", "The band edges leave out the 4f levels of Tm, which may really lie in the gap and set the ionisation energy or the affinity.", "The slab is bare and stoichiometric. A learned potential (PET-OMat) chose its cut and starting positions, from which r²SCAN+rVV10 relaxed it, with its middle held. A reconstruction may have been missed.", "The remaining notes are on the crystal's structure and ground state.", "Tm is calculated as trivalent, with its 4f electrons held in the core, so their moment and levels are left out. Its PAW file is pslibrary's, regenerated with an added f projector that was set by agreement with VASP.", "Tm's empty 4f level may really lie below the conduction band, and narrow the gap.", "The gap in r²SCAN+rVV10 is usually too narrow, unless a real 4f level lies inside it."], "values": {"surface_energy_J_per_m2": 0.36, "ionisation_energy_eV": 6.04, "electron_affinity_eV": 2.71, "ionisation_energy_hse06_eV": 6.43, "electron_affinity_hse06_eV": 2.43, "gap_at_face_eV": 3.04, "filled_surface_states_above_valence_top_eV": 0.28, "tensile_surface_stress_averaged_over_directions_N_per_m": 0.1, "outer_atoms_move_out_from_slab_middle_A": {"S": -0.12}}, "structure": {"cell": {"a": 6.25, "b": 6.625, "c": 17.516}, "sites": [["Cs", "4a", 0.0009, 0.0104, 0.0309], ["Tm", "4a", 0.2081, 0.5185, 0.7282], ["Si", "4a", 0.2099, 0.0211, 0.3321], ["S", "4a", 0.0578, 0.5158, 0.0958], ["S", "4a", 0.0632, 0.7458, 0.8523], ["S", "4a", 0.1011, 0.2454, 0.8431], ["S", "4a", 0.1039, 0.0787, 0.2194]], "relaxed_in": "r²SCAN+rVV10", "starting_structure": "a measured one from the Crystallography Open Database", "slab": {"atoms": 84, "thickness_A": 18.6, "surface_cell": {"a": 6.25, "b": 18.73, "gamma": 90.0}}}, "ground_state": {"method": "r²SCAN+rVV10", "program": "our DFT code", "energy_above_hull_meV_per_atom": 0, "magnetic_order_without_4f_moments": "none"}, "run_times": {"this_property": ["The learned potential PET-OMat, first guess at the structure, which DFT may not use (28 atoms): 11 s on 4 vCPUs (AMD EPYC).", "The learned potential PET-OMat, screening and relaxations of candidate slabs, 4 runs: from 1.9 min (at most 128 atoms, 1 face) to 5.7 min (at most 128 atoms, 14 faces) on 16 vCPUs, summing to 14 min.", "Our DFT code, r²SCAN+rVV10 relaxation in a fixed cell, 7 runs (cell with vacuum): from 25 s (56 atoms, 9 k-points, 2 steps) to 79 s (84 atoms, 3 k-points, 7 steps) on 16 vCPUs, summing to 5.2 min.", "Our DFT code, r²SCAN+rVV10 single point, 12 runs: from 11 s (56 atoms, 2 k-points, cell with vacuum) to 81 s (84 atoms, 8 k-points, cell with vacuum) on 16 vCPUs (AMD EPYC), summing to 6.9 min.", "Our DFT code, r²SCAN+rVV10 single point (28 atoms, 4 k-points, cell with vacuum): 32 s on 4 vCPUs (Intel Xeon).", "Our DFT code, r²SCAN+rVV10 single point with band energies, 3 runs (cell with vacuum): from 75 s (56 atoms, 16 k-points, bands at 16 k-points) to 2.7 min (84 atoms, 8 k-points, bands at 14 k-points) on 16 vCPUs (AMD EPYC), summing to 6.3 min.", "Our DFT code, r²SCAN+rVV10 single point with band energies, 2 runs (28 atoms, bands at 1 k-point): 19 s (8 k-points) and 27 s (12 k-points) on 4 vCPUs (AMD EPYC).", "Our DFT code, HSE06 single point with band energies (28 atoms, 8 k-points, bands at 3 k-points): 2.1 min on 32 vCPUs (AMD EPYC).", "Our DFT code, HSE06 single point, 2 runs (cell with vacuum): 4.0 min (28 atoms, 4 k-points) and 8.4 min (56 atoms, 2 k-points) on 16 vCPUs.", "Our DFT code, HSE06 single point (56 atoms, 2 k-points, cell with vacuum): 31 min on 32 vCPUs (Intel Xeon).", "Together these used 30 vCPU-hours.", "These runs were for 4 cuts of its faces together."]}}